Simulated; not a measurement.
{"formula": "MgFeW2N4", "space_group": "P2_1/m", "property": "electric field gradients and quadrupole couplings", "method": {"name": "r²SCAN", "program": "dft", "known_error": "In our tests on 74 crystals, none a known magnet or with a U, 83 quadrupole couplings lay typically 10% from the measured ones, but small ones can be far off, and in four salts with nearly degenerate d orbitals Fe's Mössbauer splittings were mostly 1.6 to 3 times too large."}, "notes": ["The gradients are for atoms at rest. Vzz is the tensor's principal value of largest size. A coupling is the size of eQVzz/h, for the isotope's tabulated quadrupole moment Q (Stone, IAEA, INDC(NDS)-0833, 2021). A site's number counts its element's sites in the structure's order.", "Spin–orbit coupling is left out, which can move the gradients at and beside W. In our tests it moved some heavy elements' by next to nothing, and Bi's in Bi₂Se₃ by over half.", "We haven't compared a gradient at W1 and W2 with measurement, so the known error doesn't cover it.", "The gradients are those of the magnetic state, whose order, uneven filling of the orbitals or slight distortion can give a site a gradient or an asymmetry that the structure's symmetry forbids. Where it makes a site's atoms differ, the largest is given. An NQR line leaves out the hyperfine field of that order, which would split it.", "The remaining notes are on the crystal's structure and ground state.", "r²SCAN can give a metal moments that are too large, or that the real one lacks, and can choose the wrong order."], "caution": "The crystal's structure or ground state is in some doubt; see the notes after the results.", "structure": {"cell": {"a": 4.994, "b": 2.889, "c": 10.965, "beta": 90.82}, "sites": [["Mg", "2e", 0.2497, 0.25, 0.0001], ["Fe", "2e", 0.2214, 0.25, 0.5009], ["W", "2e", 0.243, 0.25, 0.7513], ["W", "2e", 0.2587, 0.25, 0.2489], ["N", "2e", 0.5871, 0.25, 0.1284], ["N", "2e", 0.5947, 0.25, 0.3675], ["N", "2e", 0.9059, 0.25, 0.6342], ["N", "2e", 0.9124, 0.25, 0.8716]], "relaxed_in": "r²SCAN", "starting_structure": "a calculated one from the Open Quantum Materials Database"}, "values": {"sites": {"Mg": {"Vzz_1e21_V_per_m2": -1.21, "asymmetry": 0.01, "isotope": "25Mg", "quadrupole_coupling_size_MHz": 5.83, "highest_NQR_line_MHz": 1.75}, "Fe": {"Vzz_1e21_V_per_m2": 3.46, "asymmetry": 0.02}, "W1": {"Vzz_1e21_V_per_m2": -6.58, "asymmetry": 0.03}, "W2": {"Vzz_1e21_V_per_m2": -5.72, "asymmetry": 0.2}, "N1": {"Vzz_1e21_V_per_m2": -0.88, "asymmetry": 0.15, "Vzz_axis": "along c", "isotope": "14N", "quadrupole_coupling_size_MHz": 0.437, "highest_NQR_line_MHz": 0.344}, "N2": {"Vzz_1e21_V_per_m2": -0.76, "asymmetry": 0.28, "Vzz_axis": "along c", "isotope": "14N", "quadrupole_coupling_size_MHz": 0.374, "highest_NQR_line_MHz": 0.307}, "N3": {"Vzz_1e21_V_per_m2": -0.55, "asymmetry": 0.34, "Vzz_axis": "at 35° to its shortest bond (to W)", "isotope": "14N", "quadrupole_coupling_size_MHz": 0.27, "highest_NQR_line_MHz": 0.225}, "N4": {"Vzz_1e21_V_per_m2": -0.93, "asymmetry": 0.06, "Vzz_axis": "along c", "isotope": "14N", "quadrupole_coupling_size_MHz": 0.459, "highest_NQR_line_MHz": 0.351}}}, "ground_state": {"method": "r²SCAN", "program": "dft", "energy_above_hull_meV_per_atom": 49, "magnetic_order": "ferromagnetic", "kind_of_order_is_decided_in_this_method": false}, "notes_on_the_results": {"notes": ["By Löwdin's projections, N1's p orbital along the axis of Vzz holds 1.56 electrons, and the two across it 1.47 each on average; N2's p orbital along the axis of Vzz holds 1.48 electrons, and the two across it 1.41 each on average; N4's p orbital along the axis of Vzz holds 1.56 electrons, and the two across it 1.47 each on average. These counts move charge from anions to cations, so they compare only between sites with like neighbours, and to about 0.03 electron. In our tests an imbalance of under 0.2 electron followed the gradient poorly.", "At Mg, Fe, W1 and W2, a coarser mesh of k-points may change the gradient by up to a quarter, or by 0.04 × 10²¹ V/m² where it is small.", "The remaining notes are on the crystal's structure and ground state.", "The crystal's relaxation began in space group P-3m1 with 8 atoms in the primitive cell, and didn't keep that symmetry.", "The magnetic order is undecided, since an order that lay near or below parallel spins in rougher runs has no final run on this structure.", "Without a U, r²SCAN may turn an insulating nitride with moments into a metal: in our tests HSE06 opened a gap of over 0.3 eV in 12 of 40 such metals."]}, "run_times": {"this_property": ["r²SCAN single point with electric field gradients, 2 runs (32 atoms, spin-polarised): 2.9 min (168 k-points) and 3.4 min (336 k-points) on 16 vCPUs (Intel Xeon).", "r²SCAN single point (32 atoms, 576 k-points, spin-polarised): 12 min on 16 vCPUs (Intel Xeon).", "Together these used 5.0 vCPU-hours."]}}